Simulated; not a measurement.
{"formula": "Sr2SiO4", "space_group": "Pnma", "property": "electronic permittivity and Born charges", "method": {"name": "HSE06 perturbation theory, with the ions held, on the structure from r²SCAN", "program": "dft", "known_error": "In our tests of HSE06 on 19 crystals without moments, the electronic permittivity was typically 2% from the measured one, and at worst 35% too low."}, "notes": ["The indices and the reflectance, at normal incidence, hold well below the gap and above the vibrations, and the polarisability is by Clausius and Mossotti's relation. A single permittivity is a mean over directions, and the single index and the reflectance follow from the mean electronic permittivity. The principal indices are listed lowest first, and the birefringence is their spread.", "Tensors have x along a and y in the plane of a and b, and a Born tensor is that of the atom at its site's listed position, with a row for each direction of the field. An element's sites are numbered in the structure's order.", "The remaining notes are on the crystal's structure and ground state.", "A real form can lie above another if it is made at high pressure or temperature. DFT can also misrank two forms, as r²SCAN puts rutile above anatase, and hcp Co above bcc.", "The gap in r²SCAN is typically 20 to 30% too narrow, by our tests."], "caution": "Some of these results are doubtful; see the notes after them.", "structure": {"cell": {"a": 7.076, "b": 5.601, "c": 9.82}, "sites": [["Sr", "4c", 0.0038, 0.25, 0.1965], ["Sr", "4c", 0.3449, 0.25, 0.9253], ["Si", "4c", 0.2788, 0.25, 0.5795], ["O", "4c", 0.0072, 0.25, 0.9259], ["O", "4c", 0.1844, 0.25, 0.426], ["O", "8d", 0.1982, 0.012, 0.6549]], "relaxed_in": "r²SCAN", "starting_structure": "a calculated one from the Materials Project"}, "values": {"electronic_permittivity": 3.0, "refractive_index": 1.73, "principal_refractive_indices": [1.72, 1.721, 1.756], "birefringence": 0.037, "reflectance_below_the_gap": 0.072, "electronic_polarisability_Å3_per_formula_unit": 9.3, "electronic_permittivity_tensor": [[3.09, 0, 0], [0, 2.96, 0], [0, 0, 2.96]], "born_charges_e": [{"site": "Sr1", "mean": 2.52, "tensor": [[2.55, 0, -0.06], [0, 2.37, 0], [-0.09, 0, 2.62]]}, {"site": "Sr2", "mean": 2.55, "tensor": [[2.81, 0, -0.01], [0, 2.47, 0], [0.01, 0, 2.36]]}, {"site": "Si", "mean": 2.83, "tensor": [[2.95, 0, -0.03], [0, 2.93, 0], [-0.05, 0, 2.62]]}, {"site": "O1", "mean": -1.96, "tensor": [[-2.72, 0, -0.08], [0, -1.57, 0], [-0.06, 0, -1.59]]}, {"site": "O2", "mean": -1.99, "tensor": [[-1.92, 0, -0.25], [0, -1.73, 0], [-0.22, 0, -2.33]]}, {"site": "O3", "mean": -1.97, "tensor": [[-1.84, -0.19, 0.13], [-0.21, -2.23, 0.32], [0.12, 0.35, -1.84]]}]}, "measured": ["Measured: refractive index 1.7275 (orthorhombic, at 589 nm, least principal value).", "Measured: refractive index 1.732 (orthorhombic, at 589 nm, middle principal value)."], "ground_state": {"method": "r²SCAN", "program": "dft", "energy_above_hull_meV_per_atom": 6, "magnetic_order": "none"}, "notes_on_the_results": {"notes": ["The structure's stability wasn't tested in HSE06. In r²SCAN a vibration at Γ is imaginary, at 55i cm⁻¹.", "The remaining notes are on the crystal's structure and ground state.", "The crystal lies 6 meV per atom above another structure of this formula, one from the Materials Project in space group P2_1/c."]}, "run_times": {"this_property": ["HSE06 single point (28 atoms, 8 k-points): 52 s on 16 vCPUs (AMD EPYC).", "HSE06 DFPT permittivity and Born charges with their ground state (28 atoms, 8 k-points): 6.1 min on 16 vCPUs (AMD EPYC).", "Together these used 1.9 vCPU-hours."]}}